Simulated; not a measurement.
{"formula": "TmCuSb2", "space_group": "P4/nmm", "property": "optical response and colour of a metal", "method": {"name": "r²SCAN", "program": "our DFT code", "known_error": "In our tests on 21 metals, its reflectance near 633 nm missed the measured one by 4 percentage points in the median, but by 19 to 28 in copper, TiN and AuAl₂, and in an earlier test by 38 in VN."}, "notes": ["The spectrum is that of independent particles, without local fields or spin–orbit coupling. The free electrons' damping isn't calculated, but taken as 0.1 eV. The transitions between bands are smeared by 0.1 eV, and their lifetimes, which would smooth peaks and dips, are left out.", "A reflectance is a flat surface's at normal incidence, and the colour is that of its mirror reflection in daylight. They and ε are means over polarisations. The film is free-standing and has that mean ε, and the sunlight is AM1.5G. The sphere is far smaller than the wavelength, and a value for a range is a mean over photon energy. The dip is the lowest clear local minimum from 390 to 750 nm, and its place is only rough.", "r²SCAN puts the filled d bands of Cu too high, so any transitions from them begin too low, in a true metal by some tenths of an eV. The 4f electrons of Tm are held in the core, so every transition from or to them is missing.", "The lowest plasmon is taken as the first energy at which ε₁ rises through zero with an ε₂ under 2, or under 5 if that zero is sharp. The strongest peak of energy loss can lie far higher. Over 8 eV ε₁ often grazes zero, so the plasmon can be many eV wide, and another zero could have counted. Its energy hasn't been tested against measurement.", "The remaining notes are on the crystal's structure and ground state.", "Tm is calculated as trivalent, with its 4f electrons held in the core, so their moment and levels are left out. Its PAW file is pslibrary's, regenerated with an added f projector that was set by agreement with VASP.", "The ground state's values with spin–orbit coupling are our DFT code's without it, plus the changes that VASP finds in r²SCAN, since our DFT code can't add it with our PAW files that hold 4f electrons in the core."], "structure": {"origin_choice": 2, "cell": {"a": 4.23, "c": 9.919}, "sites": [["Tm", "2c", 0.25, 0.25, 0.252], ["Cu", "2a", 0.75, 0.25, 0], ["Sb", "2b", 0.75, 0.25, 0.5], ["Sb", "2c", 0.25, 0.25, 0.8384]], "relaxed_in": "r²SCAN", "starting_structure": "a calculated one from the Materials Project"}, "values": {"unscreened_plasma_energy_of_free_electrons_eV": 5.12, "least_unscreened_plasma_energy_over_polarisations_eV": 2.48, "polarisation_of_plasmon_and_onset": "across c", "lowest_plasmon_eV": 15.55, "interband_onset_eV": null, "reflectance_percent": {"450 nm": 48, "550 nm": 48, "633 nm": 49, "650 nm": 49}, "permittivity_at_633_nm": {"ε1": 5.5, "ε2": 17}, "dip_in_reflectance": {"wavelength_nm": 480, "reflectance_percent": 47}, "interband_ε2": {"0.5 eV": 22, "0.75 eV": 19, "1 eV": 16, "1.25 eV": 15, "1.5 eV": 16, "2 eV": 16, "3 eV": 20, "5 eV": 8.7}, "colour_CIELAB": {"L*": 75, "a*": 2, "b*": 0, "C*": 2}, "sunlight_absorbed_by_an_opaque_piece_percent": 45, "daylight_through_a_10_nm_film_percent": 26, "width_of_hyperbolic_range_eV": 0.0, "absorption_of_a_small_sphere_in_water_um2_per_um3": {"400 to 700 nm": 12, "700 to 1350 nm": 6.0}, "mean_interband_ε2_from_800_to_2500_nm": 17}, "ground_state": {"method": "r²SCAN", "program": "our DFT code", "energy_above_hull_meV_per_atom": 16, "magnetic_order_without_4f_moments": "none"}, "notes_on_the_results": {"notes": ["The free electrons' plasma energy is 5.12 eV (6.0 across c and 2.5 along c). The plasmon is given for light polarised across c, where the crystal conducts best. That polarisation's ε₁ first rises through zero at 1.91 eV, but with an ε₂ of 16 that is too damped to count as a plasmon. The lowest zero that is sharp, or has little loss, is the plasmon at 15.55 eV.", "Up to 8 eV, the mean ε₂ of the transitions between bands has a local peak of 21 at 3.0 eV. For light polarised across c, the ε₂ of the transitions between bands is already over 1 at 0.3 eV, the lowest energy that is looked at, so no onset is given. A clear window, in which it stays under 1 just above the plasmon, is looked for only where the plasmon lies under 5 eV.", "At 633 nm, depending on the polarisation, it reflects 50% across c and 47% along c, a contrast of 3 points.", "The absorption of a small sphere of it in water has no strong, clear peak between 0.5 and 5 eV, but rises to 61 μm² per μm³ by 5 eV. The sphere's plasmon needs ε₁ near −3.5 and a small ε₂.", "From 0.52 eV to 1.91 eV, ε₁ is negative for one polarisation and positive for another, and that is the widest of several such stretches. But to count as hyperbolic it has to be larger in size than ε₂ in both, and no such range is 0.05 eV wide. Within that stretch it comes nearest at 1.00 eV, where ε is −25 + 22i across c and 14 + 14i along c."]}, "run_times": {"this_property": ["Our DFT code, r²SCAN single point with independent-particle optics (8 atoms, 300 k-points, 61 empty bands): 34 min on 4 vCPUs (AMD EPYC)."]}}